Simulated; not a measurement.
{"series": "Exchange of hydroxide, oxide or water for C₇H₆O₃, to give Si(IV) with 1 × salicylate, at a net charge of q", "what_changes": "the net charge q, by protons", "about": "These values are gathered from the members' own records, and the series may have further members that aren't given here. A pair of members is compared in the methods that have both. The methods disagree on it if two put it in opposite orders, each by more than any stated margin, and it's otherwise too close to tell if one is within that margin. Signs are counted likewise. A percentage is null where the mean size is within the margin. Agreement between methods doesn't show that they're right.", "quantities": [{"quantity": "log₁₀ K of exchange, with 12 outer waters", "methods_and_checks": ["Single points in def2-TZVPD and SMD water, with any CCSD(T) in a local approximation (DLPNO) and near its basis limit, on B3LYP-D4's structures and vibrations of the lowest forms that a learned potential proposed, at 25 °C. Any CCSD(T) has ωB97M-V's outer waters. All methods share their arrangements, which scatter by about 6 kJ/mol a solute, so small differences between members may be chance. We found too few measured constants of this sort to check it. As a rough guide, this is the check of our binding constants. Against 553 binding constants that were measured, or follow from measured constants, ωB97M-V's values with 12 outer waters were 2.5 powers of ten off on average (50% of their mean size), with a mean error of +1.8."], "members": [{"member": "q = 0", "note": "[Si(OH)₄] + C₇H₆O₃ ⇌ [Si(C₇H₅O₃)(OH)₃] + H₂O.", "ωB97M-V": -3.0, "PBE0-D3(BJ)": -4.1, "r²SCAN-D4": -3.6, "CCSD(T)": -2.9}, {"member": "q = −1", "note": "[SiO(OH)₃]⁻ + C₇H₆O₃ ⇌ [Si(C₇H₄O₃)(OH)₃]⁻ + H₂O.", "ωB97M-V": 1.9, "PBE0-D3(BJ)": -0.1, "r²SCAN-D4": -0.1, "CCSD(T)": 2.4}, {"member": "q = −2", "note": "[SiO₂(OH)₂]²⁻ + C₇H₆O₃ ⇌ [SiO(C₇H₄O₃)(OH)₂]²⁻ + H₂O.", "ωB97M-V": 5.6, "PBE0-D3(BJ)": 3.8, "r²SCAN-D4": 2.0, "CCSD(T)": 6.4}], "agreement": {"margin": 0.5, "all methods": {"on_each_member's_sign": {"agree": 2, "disagree": 0, "too_close_to_tell": 1}, "on_each_pair's_order": {"agree": 3, "disagree": 0}}, "PBE0-D3(BJ) against ωB97M-V": {"on_each_member's_sign": {"agree": 2, "disagree": 0, "too_close_to_tell": 1}, "on_each_pair's_order": {"agree": 3, "disagree": 0}, "mean_difference": -1.63, "mean_absolute_difference_as_percent_of_the_mean_size": 46.7, "mean_absolute_difference_in_changes_between_members_as_percent_of_their_mean_size": 10.5}, "r²SCAN-D4 against ωB97M-V": {"on_each_member's_sign": {"agree": 2, "disagree": 0, "too_close_to_tell": 1}, "on_each_pair's_order": {"agree": 3, "disagree": 0}, "mean_difference": -2.07, "mean_absolute_difference_as_percent_of_the_mean_size": 59.0, "mean_absolute_difference_in_changes_between_members_as_percent_of_their_mean_size": 34.9}, "CCSD(T) against ωB97M-V": {"on_each_member's_sign": {"agree": 3, "disagree": 0}, "on_each_pair's_order": {"agree": 3, "disagree": 0}, "mean_difference": 0.467, "mean_absolute_difference_as_percent_of_the_mean_size": 13.3, "mean_absolute_difference_in_changes_between_members_as_percent_of_their_mean_size": 8.1}}}, {"quantity": "log₁₀ K of exchange, with no outer waters", "methods_and_checks": ["Single points in def2-TZVPD and SMD water, with any CCSD(T) in a local approximation (DLPNO) and near its basis limit, on B3LYP-D4's structures and vibrations of the lowest forms that a learned potential proposed, at 25 °C. Each species' form was chosen by ωB97M-V, allowing for outer waters, and so needn't be its lowest without them, or in another method. We found too few measured constants of this sort to check it. As a rough guide, this is the check of our binding constants. Against 553 binding constants that were measured, or follow from measured constants, ωB97M-V's values with no outer waters were 9.3 powers of ten off on average (185% of their mean size), with a mean error of +9.3."], "members": [{"member": "q = 0", "note": "[Si(OH)₄] + C₇H₆O₃ ⇌ [Si(C₇H₅O₃)(OH)₃] + H₂O.", "ωB97M-V": -3.2, "PBE0-D3(BJ)": -3.3, "r²SCAN-D4": -3.2, "LC-ωPBE-D3(BJ)": -3.1, "CCSD(T)": -3.0}, {"member": "q = −1", "note": "[SiO(OH)₃]⁻ + C₇H₆O₃ ⇌ [Si(C₇H₄O₃)(OH)₃]⁻ + H₂O.", "ωB97M-V": 5.1, "PBE0-D3(BJ)": 4.5, "r²SCAN-D4": 4.4, "LC-ωPBE-D3(BJ)": 5.6, "CCSD(T)": 5.6}, {"member": "q = −2", "note": "[SiO₂(OH)₂]²⁻ + C₇H₆O₃ ⇌ [SiO(C₇H₄O₃)(OH)₂]²⁻ + H₂O.", "ωB97M-V": 12.8, "PBE0-D3(BJ)": 12.6, "r²SCAN-D4": 12.2, "LC-ωPBE-D3(BJ)": 13.4, "CCSD(T)": 13.6}], "agreement": {"margin": 0.5, "all methods": {"on_each_member's_sign": {"agree": 3, "disagree": 0}, "on_each_pair's_order": {"agree": 3, "disagree": 0}}, "PBE0-D3(BJ) against ωB97M-V": {"on_each_member's_sign": {"agree": 3, "disagree": 0}, "on_each_pair's_order": {"agree": 3, "disagree": 0}, "mean_difference": -0.3, "mean_absolute_difference_as_percent_of_the_mean_size": 4.3, "mean_absolute_difference_in_changes_between_members_as_percent_of_their_mean_size": 3.1}, "r²SCAN-D4 against ωB97M-V": {"on_each_member's_sign": {"agree": 3, "disagree": 0}, "on_each_pair's_order": {"agree": 3, "disagree": 0}, "mean_difference": -0.433, "mean_absolute_difference_as_percent_of_the_mean_size": 6.2, "mean_absolute_difference_in_changes_between_members_as_percent_of_their_mean_size": 4.4}, "LC-ωPBE-D3(BJ) against ωB97M-V": {"on_each_member's_sign": {"agree": 3, "disagree": 0}, "on_each_pair's_order": {"agree": 3, "disagree": 0}, "mean_difference": 0.4, "mean_absolute_difference_as_percent_of_the_mean_size": 5.7, "mean_absolute_difference_in_changes_between_members_as_percent_of_their_mean_size": 3.1}, "CCSD(T) against ωB97M-V": {"on_each_member's_sign": {"agree": 3, "disagree": 0}, "on_each_pair's_order": {"agree": 3, "disagree": 0}, "mean_difference": 0.5, "mean_absolute_difference_as_percent_of_the_mean_size": 7.1, "mean_absolute_difference_in_changes_between_members_as_percent_of_their_mean_size": 3.7}}}, {"quantity": "the product's shortest bond from the centre to that ligand, in Å", "methods_and_checks": ["B3LYP-D4 in C-PCM water, with no outer waters. Each species' form was chosen by ωB97M-V, allowing for outer waters, and so needn't be its lowest without them, or in another method."], "members": [{"member": "q = 0", "note": "In [Si(C₇H₅O₃)(OH)₃].", "B3LYP-D4": 1.687}, {"member": "q = −1", "note": "In [Si(C₇H₄O₃)(OH)₃]⁻.", "B3LYP-D4": 1.704}, {"member": "q = −2", "note": "In [SiO(C₇H₄O₃)(OH)₂]²⁻.", "B3LYP-D4": 1.696}]}]}